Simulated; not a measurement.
{"formula": "BaAl2", "space_group": "Imma", "property": "orbital make-up of the electronic states", "method": {"name": "r²SCAN, with Löwdin's projections of the states", "program": "our DFT code", "known_error": "In our tests on 61 crystals, our DFT code and VASP agreed within 0.05 eV on a centre and 1 point on a share nine times in ten, but another choice of orbitals often changes a share by 10 to 60% of itself, and typically moves a centre by 0.1 eV, or by 0.3 for an early metal's d and 0.7 for a metal's p."}, "notes": ["Our DFT code projects the states on free atoms' orbitals, made orthogonal by Löwdin's method, and our own script averages over energy, so counts and shares are approximate.", "A shell's centre is the mean energy of the middle 80% of its filled states, over all its element's atoms, and its marks are the means around their 10% and 90% points. Its count includes its share of the bonds, so a formally empty shell has one too.", "Energies are from the Fermi level, and states are counted down to −17 eV. A shell may have gaps between its marks, so its centre is a mean and needn't be a level. Weight in a distant band can pull a mark far out, and the centre too.", "Densities of states are of both spins, and are converged to about 5%, except beside narrow peaks and in dips. Those at the Fermi level are averaged over about 0.1 eV, so beside a steep edge they take in its tail.", "The rest of the states lies in shells that aren't named, such as most elements' outer s, or in no orbital, as between the atoms. Most metals' empty p shells aren't projected on, so their neighbours' counts and shares take in part of that weight.", "The empty d shell of Ba is projected on for the shares, and not for the counts.", "The d shell of Ba is wide enough to take in part of the neighbours' states, so its weight at the Fermi level can be too high.", "These states are calculated without spin–orbit coupling, which would split Ba 5p."], "values": {"filled_shells": {"Ba 5p": {"electrons_per_atom": 5.9, "centre_eV": -14.06, "lower_mark_eV": -14.5, "upper_mark_eV": -13.2}, "Al 3p": {"electrons_per_atom": 2.6, "centre_eV": -2.37, "lower_mark_eV": -6.9, "upper_mark_eV": -0.8}}, "states_at_the_fermi_level_per_eV_per_atom": 0.11, "mean_states_per_eV_per_atom_in_ranges_from_the_fermi_level": {"−1.5 to 0 eV": 0.48, "−0.3 to 0 eV": 0.12, "0 to 0.3 eV": 0.11, "0 to 1.5 eV": 0.63}, "shares_at_the_fermi_level_percent": {"Al 3p": 54, "Ba 5d": 28, "the rest": 18}, "states_at_the_fermi_level_per_eV_per_atom_of_its_element": {"Ba 5d": 0.094, "Al 3p": 0.091}}, "structure": {"cell": {"a": 4.961, "b": 8.424, "c": 7.815}, "sites": [["Ba", "4e", 0, 0.25, 0.0658], ["Al", "8h", 0, 0.0792, 0.6583]], "relaxed_in": "r²SCAN", "starting_structure": "a calculated one from the Alexandria database"}, "ground_state": {"method": "r²SCAN", "program": "our DFT code", "energy_above_hull_meV_per_atom": 8, "magnetic_order": "none"}, "notes_on_the_results": {"notes": ["Within 1.5 eV of the Fermi level the density of states, per eV and atom and averaged over about 0.1 eV, is highest (1.05) at +1.00 eV. Within 1.5 eV of the Fermi level it is lowest (0.088) at +0.05 eV."]}, "run_times": {"this_property": ["Our DFT code, r²SCAN single point with density of states, 2 runs (6 atoms, 8×8×8 k-mesh, 15×15×15 k-mesh for the density of states): 14 to 16 s each on 16 vCPUs (AMD EPYC).", "Of these, the runs added for the analysis of the shells (methods run: r²SCAN) used 4.3 vCPU-minutes.", "Of these, the runs added for the analysis of the Fermi level (methods run: r²SCAN) used 3.7 vCPU-minutes.", "A calculation may also rest on runs that weren't added for it."]}}